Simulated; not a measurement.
{"formula": "MoCoNi", "space_group": "Imm2", "property": "plasma frequency and Fermi velocity", "method": {"name": "r²SCAN", "program": "The DFT code and BoltzTraP2 26.3.1", "known_error": "In our tests on 28 metals, its plasma frequencies missed the measured ones by 13% in the median and were mostly too high, most of all in the magnets Fe and FeSn, at 1.7 and 2.6 times the measured."}, "notes": ["BoltzTraP2 interpolated the bands from 2114 irreducible k-points. The sums over the Fermi surface are at 300 K, without spin–orbit coupling. The plasma frequency is Drude's, unscreened. All electrons are taken to have one mean free path λ, which isn't calculated. Correlations that make electrons heavier are left out.", "These are the figures of the magnetic order that is given, and can change much with that order.", "The remaining notes are on the crystal's structure and ground state.", "r²SCAN puts the magnetic metals Cr, Fe and Co too low in energy beside many of their compounds, so one that has been made can seem unstable, most of all where that element is among its competing phases.", "r²SCAN can give a metal moments that are too large, or that the real one lacks, and can choose the wrong order."], "structure": {"cell": {"a": 2.667, "b": 3.531, "c": 7.723}, "sites": [["Mo", "2a", 0, 0, 0], ["Co", "2a", 0, 0, 0.3295], ["Ni", "2a", 0, 0, 0.6703]], "relaxed_in": "r²SCAN", "starting_structure": "a calculated one from the Alexandria database"}, "values": {"plasma_frequency_eV": 3.42, "rms_fermi_velocity_1e5_m_per_s": 2.78, "resistivity_times_mean_free_path_1e-16_ohm_m2": 13.9, "lowest_plasma_frequency_eV": 3.15, "highest_plasma_frequency_eV": 3.8, "resistivity_times_mean_free_path_along_best_axis_1e-16_ohm_m2": 10.7, "resistivity_times_mean_free_path_along_worst_axis_1e-16_ohm_m2": 16.5}, "ground_state": {"method": "r²SCAN", "program": "dft", "energy_above_hull_meV_per_atom": 105, "magnetic_order": "antiferromagnetic"}, "notes_on_the_results": {"notes": ["The plasma frequency is 3.80 eV along a, 3.27 along c and 3.15 along b, with a root mean square of 3.42. On their own k-mesh, these sums have 0.70 states per eV and atom at the Fermi level.", "The resistivity times λ is 10.7 × 10⁻¹⁶ Ω m² along a, 16.2 along b and 16.5 along c, with a harmonic mean of 13.9."]}, "run_times": {"this_property": ["r²SCAN single point with band energies, 8 runs (6 atoms, 3,200 k-points, spin-polarised): from 51 s (bands at 286 k-points) to 77 s (bands at 704 k-points) on 16 vCPUs (AMD EPYC), summing to 8.4 min.", "BoltzTraP2, band interpolation and Boltzmann transport, 3 runs (6 atoms, 10 bands): from 9 s (286 irreducible k-points) to 23 s (2,114 irreducible k-points) on 4 vCPUs (AMD EPYC), summing to 42 s.", "Together these used 2.3 vCPU-hours."]}}